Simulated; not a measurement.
{"formula": "Hf2NiAsP", "space_group": "P6_3/mmc", "property": "relaxed structure and formation energy", "method": {"name": "r²SCAN", "program": "dft", "known_error": "On compounds other than oxides and halides in our tests, it missed measured formation enthalpies by 0.06 eV per atom and volumes by 1.6% on average. Its competing phases and elements may have used any of our builds. Put on one zero, their energies agreed within 0.13 meV per atom in nine of ten, but about one magnetic run in fifty ended in another state."}, "notes": ["A learned potential took the relaxation's first steps, and DFT finished it. No distortion of lower symmetry was looked for, except any that an order of spins or orbitals brings, so the crystal may be unstable against one.", "The values with spin–orbit coupling rest on a further run, with no atom moved. All the others leave it out.", "The hull is built from a list of measured and predicted phases of these elements, in the same method. Most of those were relaxed by a learned potential and then loosely by DFT, which in a few left the potential's cell as it was.", "In our tests the cohesive energies of 22 transition metals missed by 0.4 eV per atom on average, and a compound carries its elements' errors in proportion.", "The states at the Fermi level are averaged over about 0.1 eV.", "Our list of phases has no other structure of this formula, so none was compared."], "values": {"formation_energy_eV_per_atom": -1.15, "energy_above_hull_meV_per_atom": 7, "cohesive_energy_eV_per_atom": 5.88, "band_gap_eV": 0.0, "states_at_fermi_level_per_eV_per_atom": 0.17, "unenhanced_sommerfeld_coefficient_mJ_per_K2_per_mol_of_atoms": 0.39, "density_g_per_cm3": 10.67, "volume_Å3_per_atom": 16.24, "magnetic_order": "none", "formation_energy_with_spin_orbit_eV_per_atom": -1.148, "band_gap_with_spin_orbit_eV": 0.0, "states_at_fermi_level_with_spin_orbit_per_eV_per_atom": 0.16, "dimensions_of_bonding": 3, "is_polar": false, "nearest_neighbours_Å": {"Ni–P": 2.17, "Hf–As": 2.67}, "neighbours": {"Hf": "3 As at 2.67 Å, 3 Ni at 2.80 Å, 3 P at 2.80 Å and 10 Hf (1 at 3.52, 6 at 3.77 and 3 at 3.78 Å) [HfAs₃P₃ octahedron, angles 85 to 93°]", "Ni": "3 P at 2.17 Å and 6 Hf at 2.80 Å [NiP₃ trigonal plane]", "As": "6 Hf at 2.67 Å", "P": "3 Ni at 2.17 Å and 6 Hf at 2.80 Å"}, "shortest_distances_of_other_pairs_Å": {"Ni–Ni": 3.77}, "lowest_mixture_of_other_formulas": [{"formula": "HfNiP", "space_group": "P-6m2", "share_of_atoms": 0.6, "formation_energy_eV_per_atom": -1.16, "structure_is_from": "Alexandria"}, {"formula": "HfAs", "space_group": "P6_3/mmc", "share_of_atoms": 0.4, "formation_energy_eV_per_atom": -1.151, "structure_is_from": "the Materials Project"}], "energy_above_that_mixture_meV_per_atom": 7}, "structure": {"cell": {"a": 3.766, "c": 13.22}, "sites": [["Hf", "4f", "1/3", "2/3", 0.617], ["Ni", "2b", 0, 0, 0.25], ["As", "2a", 0, 0, 0], ["P", "2c", "1/3", "2/3", 0.25]], "relaxed_in": "r²SCAN", "before_relaxation": {"source": "a calculated one, made by putting other elements into a structure from the Materials Project or the Crystallography Open Database and relaxing it with the learned potential PET-OMat", "space_group": "P6_3/mmc", "cell": {"a": 3.75, "c": 13.649}, "sites": [["Hf", "4f", "1/3", "2/3", 0.6205], ["Ni", "2b", 0, 0, 0.25], ["As", "2a", 0, 0, 0], ["P", "2c", "1/3", "2/3", 0.25]]}}, "notes_on_the_results": {"notes": ["Through its 3 As and 3 P, Hf shares a face with 1 Hf, edges with 9 Hf and 3 Ni, and corners with 9 Hf (Hf–P/As–Hf 134 to 180°) and 3 Ni. Through its 3 P, Ni shares edges with 6 Hf, and corners with 6 Hf and 6 Ni (Ni–P–Ni 120°).", "The formation energy is relative to hcp Hf, ferromagnetic fcc Ni, black As (not its usual form) and black P (measured enthalpies usually start from red P or else from white P, which lies higher).", "No lower state came from starting with parallel spins.", "It has no gap, as the valence and conduction bands overlap, by at least 0.58 eV.", "With spin–orbit coupling it has no gap, as the valence and conduction bands overlap by at least 0.47 eV. Without it there is none, as they overlap by at least 0.58 eV. The two overlaps come from different k-points, so a change in them needn't all be the coupling's."]}, "run_times": {"relaxation_and_ground_state": ["r²SCAN single point, 5 runs (10 atoms): from 7 s (300 k-points, light settings) to 25 s (300 k-points, spin-polarised, light settings) on 4 vCPUs, summing to 84 s.", "r²SCAN relaxation (10 atoms, 300 k-points, 5 steps): 13 s on 4 vCPUs (AMD EPYC 9R45).", "r²SCAN single point with band energies, 4 runs (10 atoms, 363 k-points): from 11 s (bands at 32 k-points) to 72 s (bands at 390 k-points) on 4 vCPUs, summing to 2.4 min.", "r²SCAN single point with density of states (10 atoms, 192 k-points, 1,536-point k-mesh for the density of states): 16 s on 4 vCPUs (Intel Xeon 6975P-C).", "r²SCAN+SOC single point with density of states (10 atoms, 192 k-points, 1,536-point k-mesh for the density of states): 1.7 min on 4 vCPUs (Intel Xeon 6975P-C).", "r²SCAN+SOC single point with band energies (10 atoms, 192 k-points, bands at 12 k-points): 65 s on 4 vCPUs (Intel Xeon Platinum 8259CL).", "Together these used 28 vCPU-minutes."]}}